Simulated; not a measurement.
{"formula": "PaMn2Si2C", "space_group": "P4/mmm", "property": "optical response and colour of a metal", "method": {"name": "r²SCAN", "program": "dft", "known_error": "In our tests on 21 metals, its reflectance near 633 nm missed the measured one by 4 percentage points in the median, but by 19 to 28 in copper, TiN and AuAl₂, and in an earlier test by 38 in VN."}, "notes": ["The spectrum is that of independent particles, without local fields or spin–orbit coupling. The free electrons' damping isn't calculated, but taken as 0.1 eV. The transitions between bands are smeared by 0.1 eV, and their lifetimes, which would smooth peaks and dips, are left out.", "A reflectance is a flat surface's at normal incidence, and the colour is that of its mirror reflection in daylight. They and ε are means over polarisations. The film is free-standing and has that mean ε, and the sunlight is AM1.5G. The sphere is far smaller than the wavelength, and a value for a range is a mean over photon energy.", "The lowest plasmon is taken as the first energy at which ε₁ rises through zero with an ε₂ under 2, or under 5 if that zero is sharp. The strongest peak of energy loss can lie far higher. Over 8 eV ε₁ often grazes zero, so the plasmon can be many eV wide, and another zero could have counted. Its energy hasn't been tested against measurement.", "The remaining notes are on the crystal's structure and ground state.", "Few compounds of Pa have been made, so a missing competing phase is likelier than usual.", "DFT can miss strong correlation in the 5f bands of protactinium, so the real states at the Fermi level may be quite different.", "r²SCAN can give a metal moments that are too large, or that the real one lacks, and can choose the wrong order."], "caution": "Some of these results are doubtful; see the notes after them.", "structure": {"cell": {"a": 3.998, "c": 5.166}, "sites": [["Pa", "1a", 0, 0, 0], ["Mn", "2e", 0, 0.5, 0.5], ["Si", "2h", 0.5, 0.5, 0.2245], ["C", "1b", 0, 0, 0.5]], "relaxed_in": "r²SCAN", "starting_structure": "a calculated one from the Alexandria database"}, "values": {"unscreened_plasma_energy_of_free_electrons_eV": 2.61, "polarisation_of_plasmon_and_onset": "along c", "lowest_plasmon_eV": 18.09, "interband_onset_eV": null, "reflectance_percent": {"450 nm": 42, "550 nm": 43, "633 nm": 49, "650 nm": 50}, "permittivity_at_633_nm": {"ε1": 1.5, "ε2": 17}, "interband_ε2": {"0.5 eV": 73, "0.75 eV": 40, "1 eV": 32, "1.25 eV": 30, "1.5 eV": 25, "2 eV": 16, "3 eV": 14, "5 eV": 10}, "colour_CIELAB": {"L*": 73, "a*": 3, "b*": 2, "C*": 3}, "sunlight_absorbed_by_an_opaque_piece_percent": 47, "daylight_through_a_10_nm_film_percent": 30, "width_of_hyperbolic_range_eV": null, "absorption_of_a_small_sphere_in_water_um2_per_um3": {"400 to 700 nm": 14, "700 to 1350 nm": 5.2}, "mean_interband_ε2_from_800_to_2500_nm": 37}, "ground_state": {"method": "r²SCAN", "program": "dft", "energy_above_hull_meV_per_atom": 4, "magnetic_order": "antiferromagnetic"}, "notes_on_the_results": {"notes": ["The free electrons' plasma energy is 2.61 eV (2.4 across c and 3.0 along c). The plasmon is given for light polarised along c, where the crystal conducts best. That polarisation's ε₁ first rises through zero at 0.82 eV, but with an ε₂ of 30 that is too damped to count as a plasmon. The lowest zero that is sharp, or has little loss, is the plasmon at 18.09 eV.", "For light polarised along c, the ε₂ of the transitions between bands is already over 1 at 0.3 eV, the lowest energy that is looked at, so no onset is given. A clear window, in which it stays under 1 just above the plasmon, is looked for only where the plasmon lies under 5 eV.", "At 633 nm, depending on the polarisation, the reflectance runs from 47 to 52%, a contrast of 6 points by the unrounded values.", "The absorption of a small sphere of it in water has no strong, clear peak between 0.5 and 5 eV, but rises to 42 μm² per μm³ by 5 eV. The sphere's plasmon needs ε₁ near −3.5 and a small ε₂.", "From 5.60 eV to 6.44 eV, ε₁ is negative for one polarisation and positive for another, and that is the widest of several such stretches. But to count as hyperbolic it has to be larger in size than ε₂ in both, and no such range is 0.05 eV wide. Within that stretch it comes nearest at 5.76 eV, where ε is 0.23 + 10i across c and 1.8 + 9.6i along c.", "These are the figures of the magnetic order that is given, and can change much with that order. The plasma energy and colour can be far off if the moments are false. Correlation, which makes the electrons of a narrow f band heavier, is left out, so the real plasma energies are probably lower. Its magnetic order, with its orbitals, has less symmetry than the structure, and so adds to any difference between polarisations. Domains, or warmth, would average that part out. r²SCAN misplaces the f levels of Pa, so the transitions from or to them are unreliable.", "The order of its spins splits polarisations that the structure makes alike, so its contrast between polarisations and any hyperbolic range may owe something to that order, and aren't given as values.", "The remaining notes are on the crystal's structure and ground state.", "In its magnetic order, a distortion strains the crystal by up to 0.3%, which is averaged out in the structure that is given."]}, "run_times": {"this_property": ["r²SCAN single point with independent-particle optics (12 atoms, 576 k-points, 96 empty bands, k·p interpolation between the k-points, spin-polarised): 25 min on 16 vCPUs (Intel Xeon)."]}}